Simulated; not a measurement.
{"formula": "C16H15NO3S2", "space_group": "P-1", "property": "spin–orbit splittings at the band edges", "method": {"name": "r²SCAN with spin–orbit coupling", "program": "dft", "known_error": "In our tests on 11 semiconductors with no atom heavier than tellurium, r²SCAN's split-off energies were typically 5% under the measured ones (in Carrier and Wei, arXiv:cond-mat/0403409), while its gaps are usually too narrow, and its spin splittings have had only one test against measurement (Sakano et al., arXiv:1205.3005)."}, "notes": ["The bands, and so the gap, were made self-consistent with spin–orbit coupling, with no atom moved.", "The crystal has an inversion, which with time reversal keeps every level twofold, so no band's spins are split.", "Coordinates of k are in the reciprocal axes of the conventional cell.", "The remaining notes are on the crystal's structure and ground state.", "In a crystal of molecules, the gap in r²SCAN+rVV10 was typically 35 to 45% narrower than by G₀W₀ in our tests."], "structure": {"cell": {"a": 8.601, "b": 9.143, "c": 11.012, "alpha": 105.73, "beta": 92.1, "gamma": 111.53}, "sites": [["C", "2i", 0.0003, 0.1429, 0.1367], ["C", "2i", 0.077, 0.3285, 0.5622], ["C", "2i", 0.0824, 0.3418, 0.6922], ["C", "2i", 0.0838, 0.7071, 0.5193], ["C", "2i", 0.154, 0.9687, 0.852], ["C", "2i", 0.1641, 0.1563, 0.1818], ["C", "2i", 0.2247, 0.3454, 0.5083], ["C", "2i", 0.2303, 0.3688, 0.766], ["C", "2i", 0.2428, 0.8203, 0.9587], ["C", "2i", 0.292, 0.9473, 0.9064], ["C", "2i", 0.3254, 0.2574, 0.1756], ["C", "2i", 0.3409, 0.0897, 0.2846], ["C", "2i", 0.3729, 0.37, 0.5802], ["C", "2i", 0.3746, 0.3807, 0.7087], ["C", "2i", 0.3797, -0.0052, 0.3613], ["C", "2i", 0.439, 0.2148, 0.2423], ["H", "2i", 0.0302, 0.6673, 0.2639], ["H", "2i", 0.0587, 0.6507, 0.5959], ["H", "2i", 0.1484, 0.8405, 0.5656], ["H", "2i", 0.165, 0.0624, 0.8064], ["H", "2i", 0.1698, 0.665, 0.4632], ["H", "2i", 0.2237, 0.3407, 0.4088], ["H", "2i", 0.2329, 0.3802, 0.8669], ["H", "2i", 0.3196, 0.7756, 0.0062], ["H", "2i", 0.323, 0.8621, 0.3128], ["H", "2i", 0.3328, 0.0176, 0.4528], ["H", "2i", 0.4288, 0.361, 0.0362], ["H", "2i", 0.4227, 0.0219, 0.9059], ["H", "2i", 0.4247, 0.7314, 0.7442], ["H", "2i", 0.4867, 0.3813, 0.5378], ["H", "2i", 0.4837, 0.967, 0.6197], ["O", "2i", 0.1734, 0.0529, 0.2481], ["O", "2i", 0.313, 0.5892, 0.2827], ["O", "2i", 0.4665, 0.6643, 0.1068], ["N", "2i", 0.3635, 0.3777, 0.1113], ["S", "2i", 0.0274, 0.7259, 0.9417], ["S", "2i", 0.433, 0.5728, 0.1983]], "relaxed_in": "r²SCAN+rVV10", "starting_structure": "a measured one from the Crystallography Open Database"}, "values": {"r²SCAN_gap_without_the_coupling_eV": 2.67, "r²SCAN_gap_with_the_coupling_eV": 2.67, "valence_top_at": "zone-boundary point k = (0.5, 0, −0.5)", "conduction_bottom_at": "near k = (0.29, −0.33, 0.25)", "valence_spin_splitting_meV": 0, "valence_spin_splitting_coefficient_α_eV_Å": 0, "conduction_spin_splitting_meV": 0, "conduction_spin_splitting_coefficient_α_eV_Å": 0}, "ground_state": {"method": "r²SCAN+rVV10", "program": "dft", "energy_above_hull_meV_per_atom": 228, "magnetic_order": "none"}, "notes_on_the_results": {"notes": ["Without the coupling, neither edge is a threefold level that lies clear of the other bands, so no split-off energy is given.", "The remaining notes are on the crystal's structure and ground state.", "Its volume ends 7% smaller than in the measured structure from which it began. The calculation leaves out thermal and zero-point expansion."]}, "run_times": {"this_property": ["r²SCAN single point, 2 runs (74 atoms): 18 s (18 k-points) and 26 s (60 k-points) on 16 vCPUs.", "r²SCAN single point with band energies, 3 runs (74 atoms, 18 k-points): from 20 s (bands at 15 k-points) to 56 s (bands at 70 k-points) on 16 vCPUs (Intel Xeon), summing to 1.9 min.", "r²SCAN+SOC single point with band energies (74 atoms, 18 k-points, with a search for the band edges over many further k-points): 62 s on 16 vCPUs (Intel Xeon).", "Together these used 59 vCPU-minutes."]}}